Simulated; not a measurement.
{"step": "MoH2Cp2* → MoH2(cyclo[CCHCHCHCH])(Cp)* + H*", "abbreviations": {"Cp": "cyclopentadienyl, C5H5"}, "face": "hexagonal MoSi₂(10-11)", "about": "Part of a network of reactions for the thermal atomic layer deposition of MoSi2 on itself. The slab was cut from the crystal at rev-vdW-DF2's lattice (a = 4.612, c = 6.600 Å), and is 6.8 Å thick, with its lowest 45% of atoms held and Si outermost. In rev-vdW-DF2 it had the lowest surface energy, by only 0.7%, of 24 endings of 6 low-index faces that aren't polar, each in its smallest cell, at chemical potentials midway between those of the film's equilibria with its two neighbouring solids. In rev-vdW-DF2's tests of this slab with Cl, CO and an adatom, a finer k-mesh than the energies' moved an energy of adsorption by up to 0.02 eV (1.5%), a wider cell (where the site was the same) by 0.02 eV (1.3%), and more held layers by 0.03 eV (2.0%), where the percentages are of those energies' mean size. The solid MoSi2 of a cycle's reactions is the usual form, against which this one's static energy is +0.028 eV an atom in rev-vdW-DF2. The film is taken to be this form of the crystal, though it may grow in another, or be amorphous.", "method": "Plane-wave PAW DFT in our DFT code. rev-vdW-DF2 made the structures and vibrations, from starts that learned potentials proposed, and r²SCAN+rVV10, optB88-vdW and RPBE are single points on those structures. optB88-vdW is close kin to rev-vdW-DF2, so their agreement shows little, and RPBE has no dispersion, so it binds large fragments too weakly. A star marks what is adsorbed. Each fragment is alone in its cell on a clean face, where a film that grows is crowded and rough. Energies are electronic, with no zero-point energy unless they say so. The slab is Mo30Si70, with its lowest 45 atoms held, in a cell of 1.78 nm² by 25 Å, with a dipole correction. Its k-mesh is 2×2 shifted for structures and 2×2 shifted for energies, which are extrapolated from a Gaussian smearing of 0.2 eV. Each energy had a search for lower electronic states. rev-vdW-DF2's also tested for a magnet, and the other methods have spin only where it found one. Wavenumbers are with the slab held still, so by the reduced mass the stretch of a bond to one of its atoms is too low, by up to about half where that atom is much the lighter. Reactants and products are each at their lowest found, and apart, from runs that aren't among those timed here. For a metal complex that any cycle doses, a whole silane, H2, O2, O3 and N2O, that is only among the forms in which it lands from the gas. Free molecules and solids were relaxed in rev-vdW-DF2 too, in cells and meshes of their own, and each method has one cutoff for them and the slab. Atoms count as bonded within 1.22 times the sum of their covalent radii plus 0.1 Å, and hollows of different stacking aren't told apart.", "search": "The learned potential PET-MAD began 18 scans and 40 guesses with the bonds half made, and refined the lowest, which it also tried at 24 other places. Another learned potential climbed from 32 copies of the lowest tops. DFT tried 3 of the lowest paths, and a lower one may exist. Moves between sites and conformers are taken to be faster than the step. One calculator jumped between all these structures, which is the likely cause of any warning on its trajectory's energy.", "known_errors": ["Against 15 barriers of small molecules on Ru, Rh, Ir and NiAl, derived from measurements (three are those of functionals that match molecular beams, one of them RPBE), the mean absolute error was 0.41 eV (46% of the mean size) in rev-vdW-DF2, 0.50 (55%) in r²SCAN+rVV10, 0.35 (39%) in optB88-vdW and 0.16 (18%) in RPBE. On average rev-vdW-DF2 put the 7 from the gas 0.56 eV (77%) too low, the 5 splittings on the surface 0.29 eV (31%) too low and the 3 recombinations 0.28 eV (22%) too high. In rev-vdW-DF2, 29 differences between them of over 0.2 eV (0.87 on average) were 58% off, and 86% had the right sign. So rev-vdW-DF2 missed our pass mark (0.2 eV and 25%, with differences under 50% off and 85% right in sign). RPBE met it. Trends between faces are barely tested. No measured case had a halogen, a precursor or a large ligand, or was on Mo or a silicide.", "In all 26 whole reactions that were checked against tabulated enthalpies (of metal halides, carbonyls and RuO₄), all four methods put the way from the gaseous precursor to the film too far uphill, by a mean 1.6 to 1.9 eV a molecule (47% to 57% of the mean size). Their spread doesn't show this error, and how it's shared among the steps is unknown.", "A random 162 steps were searched again on PET-MAD alone, about three times as hard and from another seed. In rev-vdW-DF2 its top was over 0.1 eV lower (about 14% of a typical barrier) in 24, and that much higher in 11. Only 10 of the lower ones were converged saddles that lead to the products, and those were at most 0.5 eV lower.", "As a test of the program alone, VASP made r²SCAN+rVV10 single points on the same structures for 1099 steps of smaller fragments without spin. Its barriers differed from our DFT code's by a mean 0.004 eV (0.6% of their mean size), and by at most 0.03."], "outcome": "The top is a saddle that was converged on DFT's forces, with a negative curvature along its mode. DFT relaxations from its two sides gave the structures before and after it. Those could stop at 0.05 eV/Å, so either may be a shelf and no true minimum.", "top_above_the_reactants_eV": {"rev-vdW-DF2": 0.87, "r²SCAN+rVV10": 0.79, "optB88-vdW": 1.03, "RPBE": 1.31, "range": "0.52 eV, 52% of their mean size (0.24 eV without RPBE)"}, "top_above_the_free_molecule_eV": {"rev-vdW-DF2": -0.37, "r²SCAN+rVV10": -0.54, "optB88-vdW": -0.31, "RPBE": 1.34, "range": "1.88 eV, 294% of their mean size (0.23 eV without RPBE)", "signs": "differ, but only by RPBE's"}, "reaction_energy_eV": {"rev-vdW-DF2": -1.47, "r²SCAN+rVV10": -1.73, "optB88-vdW": -1.26, "RPBE": -0.91, "range": "0.82 eV, 61% of their mean size (0.47 eV without RPBE)", "signs": "agree"}, "rates": {"about": "By transition-state theory, at kT/h over the highest in free energy of the top and the two sides, with no tunnelling, diffusion or count of equivalent paths. Where two fragments meet, a constant is per site, and is to be multiplied by both coverages. The adsorbate's atoms vibrate harmonically on a rigid slab, with imaginary modes and those under 50 cm⁻¹ raised to that, which understates the entropy of what is loosely bound.", "°C": [200, 300, 400], "forward": {"rev-vdW-DF2_zero_point_change_to_the_top_eV": -0.19, "rev-vdW-DF2_prefactor_over_the_top_at_300_°C_per_s": "4.8e+11", "log10_rate_constant_per_s": {"rev-vdW-DF2": [4.4, 5.7, 6.6], "r²SCAN+rVV10": [5.2, 6.3, 7.2], "optB88-vdW": [2.6, 4.2, 5.4], "RPBE": [-0.4, 1.7, 3.3], "range": [5.6, 4.6, 3.9], "range_without_RPBE": [2.6, 2.1, 1.8]}}, "backward": {"rev-vdW-DF2_zero_point_change_to_the_top_eV": -0.03, "rev-vdW-DF2_prefactor_over_the_top_at_300_°C_per_s": "3.6e+12", "log10_rate_constant_per_s": {"rev-vdW-DF2": [-12.0, -7.7, -4.7], "r²SCAN+rVV10": [-14.0, -9.3, -6.1], "optB88-vdW": [-11.5, -7.3, -4.3], "RPBE": [-10.8, -6.7, -3.8], "range": [3.2, 2.6, 2.3], "range_without_RPBE": [2.5, 2.0, 1.8]}}, "from_the_gas": {"about": "Of an ideal gas that is trapped at every collision, and then either leaves or takes this step, on 15 sites a nm².", "collisions_per_site_and_s_at_10_Pa": [5300.0, 4900.0, 4500.0], "log10_chance_per_collision": {"rev-vdW-DF2": [-0.4, -1.0, -1.6], "r²SCAN+rVV10": [0.0, -0.1, -0.5], "optB88-vdW": [-0.9, -1.5, -2.0], "RPBE": [-18.4, -16.0, -14.4], "range": [18.4, 15.9, 13.9], "range_without_RPBE": [0.9, 1.4, 1.5]}}}, "in_rev-vdW-DF2": {"apart": {"MoH2Cp2*": "H to 1 Si", "MoH2(cyclo[CCHCHCHCH])(Cp)*": "Mo to 1 Mo and 4 Si; C to 1 Si (×2); H to 1 Mo", "H*": "H to 1 Mo and 1 Si"}, "along_the_path": {"before": {"eV_against_the_top_on_the_structures_mesh": -0.58, "parting_C6–H7_Å": 1.11, "bonded": "Mo to 1 Si; C to 1 Si; H to 1 Mo"}, "top": {"eV_against_the_top_on_the_structures_mesh": 0.0, "parting_C6–H7_Å": 1.42, "bonded": "Mo to 1 Si; C to 1 Si; H to 1 Si; H to 1 Mo"}, "after": {"eV_against_the_top_on_the_structures_mesh": -0.84, "parting_C6–H7_Å": 2.61, "bonded": "Mo to 1 Si; C to 1 Si; H to 2 Si; H to 1 Mo; H to 1 Si"}}, "at_the_top": {"bonds_to_the_slab_Å": {"Mo1–Si(s)": [2.79], "C6–Si(s)": [1.9], "H7–Si(s)": [1.78], "H22–Mo(s)": [1.99]}, "own_bonds_Å": {"Mo1–C2": 2.28, "Mo1–C4": 2.38, "C2–C4": 1.43, "Mo1–C6": 2.62, "C4–C6": 1.46, "Mo1–C8": 2.3, "C6–C8": 1.47, "Mo1–C10": 2.27, "C2–C10": 1.43, "C8–C10": 1.42, "Mo1–C12": 2.32, "Mo1–C14": 2.32, "C12–C14": 1.42, "Mo1–C16": 2.33, "C14–C16": 1.43, "Mo1–C18": 2.36, "C16–C18": 1.42, "Mo1–C20": 2.33, "C12–C20": 1.43, "C18–C20": 1.42, "Mo1–H22": 1.92, "Mo1–H23": 1.7}, "bader_charge_e": -0.6, "bader_charges_e": {"Mo1": 1.24, "C2": -0.13, "C4": -0.13, "C6": -0.61, "C8": -0.16, "C10": -0.12, "C12": -0.11, "C14": -0.13, "C16": -0.13, "C18": -0.09, "C20": -0.12}, "work_function_eV": {"clean": 5.08, "with_it": 3.65}, "d_band_centre_of_the_bonded_atoms_when_clean_eV": -0.1, "largest_move_of_a_slab_atom_Å": 0.23, "wavenumbers_cm-1": "952i 55 63 76 87 109 150 169 238 269 306 316 333 345 380 412 570 583 587 591 618 673 770 776 791 814 817 818 823 825 835 838 853 871 890 903 921 930 989 992 998 1011 1017 1036 1040 1053 1101 1117 1121 1167 1236 1254 1351 1353 1366 1374 1384 1409 1417 1794 3108 3109 3119 3132 3136 3139 3147 3151 3161", "structure_Å": "Mo1 0.00 0.00 2.31; C2 0.10 2.03 3.36; H3 -0.57 2.27 4.18; C4 -0.09 2.36 1.99; H5 -0.97 2.84 1.58; C6 1.13 2.11 1.24; H7 1.97 3.23 0.97; C8 1.92 1.26 2.15; H9 2.88 0.83 1.89; C10 1.38 1.39 3.46; H11 1.86 1.07 4.38; C12 0.53 -1.26 4.19; H13 1.35 -1.01 4.86; C14 0.63 -2.11 3.05; H15 1.52 -2.61 2.68; C16 -0.69 -2.22 2.50; H17 -0.95 -2.83 1.63; C18 -1.58 -1.46 3.29; H19 -2.65 -1.34 3.11; C20 -0.83 -0.84 4.33; H21 -1.22 -0.18 5.10; H22 1.05 -0.66 0.85; H23 -1.60 0.47 2.00; Si(s) -1.64 0.07 0.06; Si(s) 1.12 1.74 -0.63; Si(s) 3.47 3.21 0.01; Mo(s) 0.72 -0.72 -1.12"}}, "notes": ["MoH2Cp2* is taken as it lands from the gas, with no full bond from its Mo to the slab. A form with one may be much lower, and may be the one in which it lands on another face.", "Whatever has over nine atoms other than H is in a wider cell than the rest. Each energy is taken against its own cell's clean slab."], "run_times": ["a search for a fragment's poses with the learned potential PET-MAD (123 atoms): 1,763 s on 16 vCPUs (AMD EPYC).", "a search for a step's saddles with the learned potential PET-MAD (123 atoms): 3,535 s on 16 vCPUs (Intel Xeon).", "rev-vdW-DF2 search for a saddle and its ends in our DFT code, with the learned potential PET-MAD choosing the steps, 2 runs (123 atoms): 1,133 to 1,787 s each on 16 vCPUs (AMD EPYC).", "rev-vdW-DF2 relaxation of a slab in our DFT code (100 atoms): 159 s on 16 vCPUs (Intel Xeon).", "rev-vdW-DF2 single point on a slab in our DFT code, with a search for lower electronic states, 3 runs (100 to 123 atoms): 22 to 202 s each on 16 vCPUs (AMD EPYC).", "r²SCAN+rVV10 single point on a slab in our DFT code, with a search for lower electronic states, 2 runs (100 to 123 atoms): 117 to 166 s each on 16 vCPUs (AMD EPYC, Intel Xeon).", "optB88-vdW single point on a slab in our DFT code, with a search for lower electronic states, 2 runs (100 to 123 atoms): 34 to 50 s each on 16 vCPUs (AMD EPYC).", "RPBE single point on a slab in our DFT code, with a search for lower electronic states, 2 runs (100 to 123 atoms): 27 to 52 s each on 16 vCPUs (AMD EPYC).", "searches for saddles and their ends with a learned potential, and not DFT (123 atoms): 14 s on one shared H100.", "rev-vdW-DF2 force constants of an adsorbate by finite differences in our DFT code, 4 runs (123 atoms): 964 to 1,576 s each on 16 vCPUs (AMD EPYC, Intel Xeon)."]}